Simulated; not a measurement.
{"formula": "Li3Ca2IrO6", "space_group": "C2/m", "property": "orbital make-up of the electronic states", "method": {"name": "r²SCAN, with Löwdin's projections of the states", "program": "our DFT code", "known_error": "In our tests on 61 crystals, our DFT code and VASP agreed within 0.05 eV on a centre and 1 point on a share nine times in ten, but another choice of orbitals often changes a share by 10 to 60% of itself, and typically moves a centre by 0.1 eV, or by 0.3 for an early metal's d and 0.7 for a metal's p."}, "notes": ["Our DFT code projects the states on free atoms' orbitals, made orthogonal by Löwdin's method, and our own script averages over energy, so counts and shares are approximate.", "A shell's centre is the mean energy of the middle 80% of its filled states, over all its element's atoms, and its marks are the means around their 10% and 90% points. Its count includes its share of the bonds, so a formally empty shell has one too.", "What a shell has below the lowest energy that is counted, as in the 2s bands of N, O and F, is left out, so its count can be short.", "Energies are from the valence-band top, and states are counted down to −12 eV. A shell may have gaps between its marks, so its centre is a mean and needn't be a level. Weight in a distant band can pull a mark far out, and the centre too.", "The shares of the highest filled and the lowest empty state are means over any states that are degenerate with them. Those within 0.3 eV can differ, since a flatter band nearby can outweigh that state.", "The rest of the states lies in shells that aren't named, such as most elements' outer s, or in no orbital, as between the atoms. Most metals' empty p shells aren't projected on, so their neighbours' counts and shares take in part of that weight.", "The empty d shell of Ca is projected on for the shares, and not for the counts.", "The d shell of Ca is wide enough to take in part of the neighbours' states, so its weight in the filled states can be too high.", "These states are calculated without spin–orbit coupling, which would split Ir 5d.", "The remaining notes are on the crystal's structure and ground state.", "The magnetic orders were compared without spin–orbit coupling, which is strong on Ir, and can change which is lowest.", "r²SCAN can choose the wrong magnetic order, or give one to a crystal that really has none."], "caution": "The crystal's structure or ground state is in some doubt; see the notes after the results.", "values": {"filled_shells": {"Ir 5d": {"electrons_per_atom": 6.4, "centre_eV": -4.45, "lower_mark_eV": -6.4, "upper_mark_eV": -0.3}, "O 2p": {"electrons_per_atom": 5.2, "centre_eV": -3.24, "lower_mark_eV": -5.8, "upper_mark_eV": -1.6}}, "shares_within_0.3_eV_of_the_valence_band_top_percent": {"Ir 5d": 52, "O 2p": 43, "Ca 3d": 2, "the rest": 4}, "shares_within_0.3_eV_of_the_conduction_band_bottom_percent": {"Ir 5d": 56, "O 2p": 39, "Ca 3d": 2, "the rest": 3}, "shares_of_the_highest_filled_state_percent": {"Ir 5d": 51, "O 2p": 45, "Ca 3d": 1, "the rest": 3}, "shares_of_the_lowest_empty_state_percent": {"Ir 5d": 56, "O 2p": 34, "Ca 3d": 3, "the rest": 6}, "other_spins_edge_below_the_valence_band_top_eV": 0.3, "other_spins_edge_above_the_conduction_band_bottom_eV": 2.43, "top_and_bottom_have_opposite_spins": false}, "structure": {"cell": {"a": 5.462, "b": 9.933, "c": 5.22, "beta": 108.15}, "sites": [["Li", "2a", 0, 0, 0], ["Li", "4g", 0, 0.3769, 0], ["Ca", "4h", 0, 0.1682, 0.5], ["Ir", "2d", 0, 0.5, 0.5], ["O", "4i", 0.2676, 0, 0.7376], ["O", "8j", 0.2102, 0.3587, 0.7382]], "relaxed_in": "r²SCAN", "starting_structure": "a guess, made by putting other elements into a structure that a learned potential had relaxed, and scaling its cell"}, "ground_state": {"method": "r²SCAN", "program": "our DFT code", "energy_above_hull_meV_per_atom": 49, "magnetic_order": "ferromagnetic", "kind_of_order_is_decided_in_this_method": false}, "notes_on_the_results": {"notes": ["The remaining notes are on the crystal's structure and ground state.", "The magnetic order is undecided, since an order that lay near or below parallel spins in rougher runs has no final run on this structure.", "A distortion to a lower symmetry strains the crystal by up to 0.7% and shifts atoms by up to 0.05 Å, which is averaged out in the structure that is given.", "Without a U, the gap in r²SCAN of a compound with moments on an open d shell can be several times too narrow.", "By the formula's charges, its Ir has four 5d electrons, and in an octahedron spin–orbit coupling usually leaves such an ion with no moment (J = 0). So the real crystal may well have no moments on Ir, and no order of them. In our tests K₂OsBr₆ and Ba₂YIrO₆ kept their moments even with the coupling, though both are really non-magnetic (Warzanowski et al., doi:10.1103/PhysRevB.108.125120, 2023; and Hammerath et al., arXiv:1707.06027, 2017)."]}, "run_times": {"this_property": ["Our DFT code, r²SCAN single point with density of states, 2 runs (24 atoms, 120 k-points, 770-point k-mesh for the density of states, spin-polarised): 3.5 to 4.5 min each on 16 vCPUs (Intel Xeon).", "Of these, the runs added for the analysis of the shells (methods run: r²SCAN) used 72 vCPU-minutes.", "Of these, the runs added for the analysis of the band edges (methods run: r²SCAN) used 57 vCPU-minutes.", "A calculation may also rest on runs that weren't added for it."]}}